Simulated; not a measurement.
{"formula": "TaW2", "space_group": "C2/m", "property": "relaxed structure and formation energy", "method": {"name": "r²SCAN", "program": "dft", "known_error": "On alloys and other crystals with few anions or none in our tests, it missed measured formation enthalpies by 0.05 eV per atom and volumes by 1.5% on average. Its competing phases and elements may have used any of our builds. Put on one zero, their energies agreed within 0.13 meV per atom in nine of ten, but about one magnetic run in fifty ended in another state."}, "notes": ["A learned potential took the relaxation's first steps, and DFT finished it. No distortion of lower symmetry was looked for, except any that an order of spins or orbitals brings, so the crystal may be unstable against one.", "The values with spin–orbit coupling rest on a further run, with no atom moved. All the others leave it out.", "The hull is built from a list of measured and predicted phases of these elements, in the same method. Most of those were relaxed by a learned potential and then loosely by DFT, which in a few left the potential's cell as it was.", "In our tests the cohesive energies of 22 transition metals missed by 0.4 eV per atom on average, and a compound carries its elements' errors in proportion.", "The states at the Fermi level are averaged over about 0.1 eV.", "A label such as W1 counts that element's sites, in the structure's order.", "The formation energy is relative to bcc Ta and bcc W."], "structure": {"cell": {"a": 10.163, "b": 3.196, "c": 6.43, "beta": 108.78}, "sites": [["Ta", "4i", 0.1644, 0, 0.0854], ["W", "4i", 0.1647, 0, 0.5798], ["W", "4i", 0.4998, 0, 0.2558]], "relaxed_in": "r²SCAN", "before_relaxation": {"source": "a calculated one from the Alexandria database", "space_group": "C2/m", "cell": {"a": 10.2, "b": 3.212, "c": 6.459, "beta": 108.63}, "sites": [["Ta", "4i", 0.1648, 0, 0.0853], ["W", "4i", 0.1648, 0, 0.5803], ["W", "4i", 0.4998, 0, 0.2555]]}}, "values": {"formation_energy_eV_per_atom": -0.095, "energy_above_hull_meV_per_atom": 24, "cohesive_energy_eV_per_atom": 8.06, "band_gap_eV": 0.0, "states_at_fermi_level_per_eV_per_atom": 0.39, "unenhanced_sommerfeld_coefficient_mJ_per_K2_per_mol_of_atoms": 0.92, "density_g_per_cm3": 18.43, "volume_Å3_per_atom": 16.48, "magnetic_order": "none", "formation_energy_with_spin_orbit_eV_per_atom": -0.093, "band_gap_with_spin_orbit_eV": 0.0, "states_at_fermi_level_with_spin_orbit_per_eV_per_atom": 0.41, "dimensions_of_bonding": 3, "is_polar": false, "nearest_neighbours_Å": {"W–W": 2.73, "Ta–W": 2.78}, "neighbours": {"Ta": "9 W (6 at 2.78 to 2.79 and 3 at 3.18 to 3.25 Å) and 5 Ta (2 at 2.83, 1 at 3.16 and 2 at 3.20 Å)", "W1": "10 W (6 at 2.73 to 2.79 and 4 at 3.17 to 3.23 Å) and 4 Ta (2 at 2.79, 1 at 3.18 and 1 at 3.25 Å)", "W2": "9 W (4 at 2.73 to 2.76 and 5 at 3.14 to 3.29 Å) and 5 Ta (2 at 2.78, 2 at 2.79 and 1 at 3.23 Å)"}, "lowest_mixture_of_other_formulas": [{"formula": "Ta3W5", "space_group": "P4/mmm", "share_of_atoms": 0.533, "formation_energy_eV_per_atom": -0.118, "structure_is_by_analogy": true}, {"formula": "Ta2W5", "space_group": "R-3m", "share_of_atoms": 0.467, "formation_energy_eV_per_atom": -0.104, "structure_is_from": "Alexandria"}], "energy_above_that_mixture_meV_per_atom": 16}, "notes_on_the_results": {"notes": ["The crystal lies 24 meV per atom above another structure of this formula, one from OQMD in space group I4/mmm. That structure has a formation energy of −0.119 eV per atom and 16.5 Å³ per atom, and is listed with 3 atoms in its primitive cell. On its own mesh of k-points, that structure's gap is zero in r²SCAN.", "No lower state came from starting with parallel spins."]}, "run_times": {"relaxation_and_ground_state": ["The learned potential PET-MAD, first guess at the structure, which DFT may not use (6 atoms): 16 s on 4 vCPUs (Intel Xeon).", "r²SCAN single point, 5 runs (6 atoms): from 13 s (392 k-points, light settings) to 29 s (972 k-points) on 4 vCPUs (Intel Xeon), summing to 98 s.", "r²SCAN relaxation (6 atoms, 432 k-points, 6 steps): 13 s on 16 vCPUs (Intel Xeon).", "r²SCAN single point with band energies (6 atoms, 480 k-points, bands at 614 k-points): 11 s on 16 vCPUs (Intel Xeon).", "r²SCAN single point with density of states (6 atoms, 225 k-points, 1,800-point k-mesh for the density of states): 9 s on 16 vCPUs (Intel Xeon).", "r²SCAN+SOC single point with density of states (6 atoms, 225 k-points, 1,800-point k-mesh for the density of states): 41 s on 16 vCPUs (Intel Xeon).", "Together these used 27 vCPU-minutes."]}}